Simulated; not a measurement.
{"material": "GaN with Zn on 16.7% of the cation sites and Sn on 16.7% of the cation sites, stress-free", "series": ["GaN with 8 Zn on cation sites and 8 X on cation sites, in a cell of 48 formula units, stress-free: the element X changes", "GaN with 8 X on cation sites and 8 Sn on cation sites, in a cell of 48 formula units, stress-free: the element X changes", "GaN with n Zn on cation sites and n Sn on cation sites, in a cell of 48 formula units, stress-free: the number n changes"], "method": "Plane-wave PAW DFT in our DFT code, with static nuclei, in a neutral periodic cell of 48 formula units, Ga32Zn8Sn8N48. Structures were searched with the learned potential PET-MAD, which also proposed the steps, and relaxed on r²SCAN+rVV10's forces at the k-point (¼, ¼, ¼). Values in r²SCAN, PBEsol and LDA are each relaxed again in that functional, on its own lattice, and HSE06's are single points on the r²SCAN+rVV10 structures. Energies, gaps and charges are taken on four k-points that include Γ, after a search for lower electronic states, which also tries spin in the main method, and in the others if the gap is narrow. A gap is between the last filled and the first empty level there, a defect's included. The smooth cutoff is centred at 570 eV, or 510 eV in HSE06. The cell's size and c/a are free, and it keeps its hexagonal or cubic shape. The cations are in one fixed quasi-random arrangement. Coordinations are Hoppe's effective ones, with their weighted bond lengths. The layered structure is the wurtzite's own cell, relaxed with each column's mean buckling held at zero, so it needn't be a minimum. Rock salt and zinc blende have a quasi-random arrangement of their own. Two cells' levels are lined up by the mean electrostatic potential at their N atoms. There is no vibrational, surface or interface energy.", "known_errors": ["The checks against measurements give mean differences, for r²SCAN+rVV10 unless another method is named. Our marks were set beforehand. A value's is in brackets, and changes between compositions or stresses have to be within 50% of their size, with 80% going the right way.", "The lattice constant a, against AlScN and GaScN films: 0.8% off on 13 values (mark 1%); the changes are 31% off; 9 of 9 go the right way. This met our marks.", "The ratio c/a, against AlScN, AlBN, GaScN and ZnMgO films: 0.9% off on 20 values (mark 1.5%); the changes are 33% off; 12 of 12 go the right way. This met our marks.", "The HSE06 gap, against AlScN, AlBN, AlYN and ZnMgO films: 12% off on 13 values (mark 10%); the changes are 39% off; 7 of 8 go the right way. This missed our marks.", "The dopant's share past which rock salt is lower than wurtzite, against where it first appears in films: 33% off on 4 values (mark 25%). This missed our marks. It's 49% against 35 to 40% in AlScN, 37% against 58% in ZnMgO, and 19% against 30% in AlCrN.", "Other dopants weren't checked, nor the effects of vacancies or strain.", "VASP's r²SCAN+rVV10 differs by 1% on 7 energies (of 339 meV per formula unit on average).", "In undoped crystals, on 33 energies (of 350 meV per formula unit on average), the differences from the RPA are 3% for r²SCAN+rVV10, 5% for r²SCAN, 9% for PBEsol, 6% for LDA and 4% for HSE06.", "A doped cell's stress-free phases are searched twice, the second time harder. So a lower form may remain.", "Another quasi-random arrangement of the dopants changed 36 energies between phases by 5% on average, and 27 meV per formula unit at most."], "energy_over_the_wurtzite_phase_meV_per_formula_unit": {"layered hexagonal (held flat)": {"r²SCAN+rVV10": 388.5, "r²SCAN": 394.0, "PBEsol": 372.1, "LDA": 387.3, "HSE06": 392.6, "methods_agree_on_the_sign": "yes"}, "rock salt": {"r²SCAN+rVV10": 688.1, "r²SCAN": 742.4, "PBEsol": 672.7, "LDA": 689.0, "HSE06": 756.0, "methods_agree_on_the_sign": "yes"}, "zinc blende": {"r²SCAN+rVV10": -8.1, "r²SCAN": -7.6, "PBEsol": -9.5, "LDA": -11.1, "HSE06": -2.9, "methods_agree_on_the_sign": "yes"}}, "lowest_of_these": {"r²SCAN+rVV10": "zinc blende", "r²SCAN": "zinc blende", "PBEsol": "zinc blende", "LDA": "zinc blende", "HSE06": "zinc blende"}, "changes": {"from": "GaN, stress-free", "the layered hexagonal (held flat) phase's energy over the wurtzite phase's, in meV per formula unit": {"r²SCAN+rVV10": -101.7, "r²SCAN": -101.4, "PBEsol": -96.0, "LDA": -99.7, "HSE06": -97.1, "methods_agree_on_the_sign": "yes"}, "the rock salt phase's energy over the wurtzite phase's, in meV per formula unit": {"r²SCAN+rVV10": -203.2, "r²SCAN": -204.7, "PBEsol": -187.8, "LDA": -191.6, "HSE06": -199.1, "methods_agree_on_the_sign": "yes"}, "the zinc blende phase's energy over the wurtzite phase's, in meV per formula unit": {"r²SCAN+rVV10": -21.8, "r²SCAN": -21.6, "PBEsol": -21.1, "LDA": -21.9, "HSE06": -21.8, "methods_agree_on_the_sign": "yes"}, "the wurtzite phase's gap, in eV": {"r²SCAN+rVV10": -1.66, "r²SCAN": -1.64, "PBEsol": -1.55, "LDA": -1.66, "HSE06": -1.67, "methods_agree_on_the_sign": "yes"}, "the wurtzite phase's last filled and first empty levels, in eV": {"HSE06": [0.78, -0.9]}}, "phases": {"wurtzite": {"search": "PET-MAD relaxed 51 starts, of which 51 kept this phase, and r²SCAN+rVV10 refined 2.", "r²SCAN+rVV10": {"a_A": 3.243, "c_A": 5.27, "c_over_a": 1.625, "mean_u": 0.3772, "least_and_most_buckling_of_a_column_A": [0.55, 0.71], "volume_per_cation_site_A3": 23.99, "by_element": {"Ga": {"coordination": 3.9, "bond_A": 1.951, "bader_charge_e": 1.66}, "Zn": {"coordination": 3.9, "bond_A": 2.027, "bader_charge_e": 1.11}, "Sn": {"coordination": 4.0, "bond_A": 2.052, "bader_charge_e": 2.03}, "N": {"coordination": 3.9, "bond_A": 1.978, "bader_charge_e": -1.63}}}, "r²SCAN": {"a_A": 3.251, "c_A": 5.282}, "PBEsol": {"a_A": 3.247, "c_A": 5.28}, "LDA": {"a_A": 3.216, "c_A": 5.233}, "gap_eV": {"r²SCAN+rVV10": 0.71, "r²SCAN": 0.72, "PBEsol": 0.34, "LDA": 0.47, "HSE06": 1.59}}, "layered hexagonal (held flat)": {"r²SCAN+rVV10": {"a_A": 3.37, "c_A": 4.784, "c_over_a": 1.419, "mean_u": 0.5, "least_and_most_buckling_of_a_column_A": [0.0, 0.0], "volume_per_cation_site_A3": 23.53, "by_element": {"Ga": {"coordination": 3.5, "bond_A": 1.946, "bader_charge_e": 1.69}, "Zn": {"coordination": 3.3, "bond_A": 2.001, "bader_charge_e": 1.13}, "Sn": {"coordination": 4.4, "bond_A": 2.086, "bader_charge_e": 2.13}, "N": {"coordination": 3.6, "bond_A": 1.977, "bader_charge_e": -1.67}}}, "r²SCAN": {"a_A": 3.371, "c_A": 4.83}, "PBEsol": {"a_A": 3.373, "c_A": 4.813}, "LDA": {"a_A": 3.343, "c_A": 4.763}, "gap_eV": {"r²SCAN+rVV10": 0.68, "r²SCAN": 0.7, "PBEsol": 0.3, "LDA": 0.45, "HSE06": 1.56}, "last_filled_and_first_empty_levels'_shifts_from_the_wurtzite_phase_eV": {"HSE06": [0.1, 0.07]}}, "rock salt": {"search": "PET-MAD relaxed 51 starts, of which 51 kept this phase, and r²SCAN+rVV10 refined 2.", "r²SCAN+rVV10": {"a_A": 4.304, "volume_per_cation_site_A3": 19.93, "by_element": {"Ga": {"coordination": 5.7, "bond_A": 2.115, "bader_charge_e": 1.73}, "Sn": {"coordination": 6.0, "bond_A": 2.168, "bader_charge_e": 2.22}, "Zn": {"coordination": 5.7, "bond_A": 2.203, "bader_charge_e": 1.2}, "N": {"coordination": 5.8, "bond_A": 2.138, "bader_charge_e": -1.73}}}, "r²SCAN": {"a_A": 4.319}, "PBEsol": {"a_A": 4.325}, "LDA": {"a_A": 4.28}, "gap_eV": {"r²SCAN+rVV10": 0.86, "r²SCAN": 1.0, "PBEsol": 0.77, "LDA": 0.6, "HSE06": 1.65}, "last_filled_and_first_empty_levels'_shifts_from_the_wurtzite_phase_eV": {"HSE06": [-0.28, -0.21]}}, "zinc blende": {"search": "PET-MAD relaxed 51 starts, of which 51 kept this phase, and r²SCAN+rVV10 refined 2.", "r²SCAN+rVV10": {"a_A": 4.577, "volume_per_cation_site_A3": 23.97, "by_element": {"Ga": {"coordination": 4.0, "bond_A": 1.95, "bader_charge_e": 1.65}, "Sn": {"coordination": 4.0, "bond_A": 2.056, "bader_charge_e": 2.01}, "Zn": {"coordination": 4.0, "bond_A": 2.027, "bader_charge_e": 1.1}, "N": {"coordination": 3.9, "bond_A": 1.979, "bader_charge_e": -1.62}}}, "r²SCAN": {"a_A": 4.588}, "PBEsol": {"a_A": 4.584}, "LDA": {"a_A": 4.541}, "gap_eV": {"r²SCAN+rVV10": 0.95, "r²SCAN": 0.95, "PBEsol": 0.57, "LDA": 0.72, "HSE06": 1.84}, "last_filled_and_first_empty_levels'_shifts_from_the_wurtzite_phase_eV": {"HSE06": [-0.29, -0.05]}}}, "r²SCAN+rVV10_structure_of_the_wurtzite_phase": {"cell_A": [[9.728, 0.0, 0.0], [0.0, 11.232, 0.0], [0.0, 0.0, 10.54]], "fractional_positions": {"Ga": "0.9932 0.0039 0.9968; 0.1669 0.2416 0.0012; 0.0037 0.1627 0.2492; 0.9962 0.0046 0.5013; 0.1650 0.2458 0.5025; 0.0008 0.1676 0.7483; 0.1670 0.4101 0.7483; 0.9966 0.6715 0.2554; 0.1660 0.9288 0.2498; 0.9989 0.4971 0.5096; 0.9935 0.6675 0.7462; 0.1680 0.9279 0.7492; 0.3290 0.1648 0.2538; 0.4987 0.4093 0.2505; 0.5017 0.2429 0.5043; 0.3364 0.4966 0.9970; 0.5058 0.7546 0.9876; 0.5009 0.9271 0.2533; 0.5081 0.7598 0.5096; 0.4977 0.9181 0.7505; 0.8321 0.2417 0.9932; 0.6666 0.1589 0.2535; 0.6666 0.9985 0.5013; 0.8328 0.2437 0.5050; 0.6647 0.1635 0.7437; 0.8287 0.4133 0.7454; 0.6620 0.5022 0.9907; 0.8339 0.9231 0.2518; 0.6683 0.4998 0.5101; 0.8315 0.7553 0.5058; 0.6671 0.6678 0.7506; 0.8335 0.9206 0.7515", "Zn": "0.1683 0.4071 0.2523; 0.3394 0.0000 0.9999; 0.3384 0.0064 0.5023; 0.3334 0.1631 0.7433; 0.5028 0.4118 0.7487; 0.3396 0.6674 0.7539; 0.6671 0.9931 0.9976; 0.8268 0.7599 0.9944", "Sn": "0.9997 0.4968 0.9944; 0.1651 0.7590 0.9898; 0.1641 0.7600 0.5085; 0.4985 0.2445 0.9949; 0.3343 0.6662 0.2420; 0.3341 0.4918 0.5078; 0.8352 0.4101 0.2535; 0.6710 0.6721 0.2499", "N": "0.9983 0.0007 0.1857; 0.1645 0.2425 0.1857; 0.9973 0.1679 0.4354; 0.1565 0.4147 0.4424; 0.9988 0.0034 0.6854; 0.1584 0.2511 0.6850; 0.9994 0.1696 0.9359; 0.1736 0.4102 0.9376; 0.0006 0.5082 0.1911; 0.1584 0.7563 0.1925; 0.9940 0.6624 0.4414; 0.1583 0.9251 0.4329; 0.9979 0.4994 0.6948; 0.1592 0.7544 0.7010; 0.9957 0.6666 0.9311; 0.1594 0.9287 0.9345; 0.3341 0.0005 0.1956; 0.5025 0.2462 0.1951; 0.3327 0.1778 0.4361; 0.5109 0.4149 0.4355; 0.3337 0.9918 0.6884; 0.5068 0.2461 0.6839; 0.3250 0.1669 0.9367; 0.5000 0.4206 0.9427; 0.3388 0.4927 0.1867; 0.5024 0.7602 0.1815; 0.3403 0.6705 0.4406; 0.5077 0.9140 0.4359; 0.3272 0.4976 0.6979; 0.5073 0.7512 0.6887; 0.3379 0.6629 0.9517; 0.4997 0.9117 0.9326; 0.6682 0.9993 0.1932; 0.8332 0.2408 0.1835; 0.6693 0.1655 0.4380; 0.8329 0.4147 0.4482; 0.6681 0.9985 0.6856; 0.8334 0.2488 0.6884; 0.6723 0.1660 0.9300; 0.8245 0.4107 0.9369; 0.6621 0.4969 0.1841; 0.8423 0.7574 0.1916; 0.6681 0.6652 0.4457; 0.8346 0.9169 0.4393; 0.6733 0.5043 0.6896; 0.8328 0.7526 0.6885; 0.6640 0.6631 0.9374; 0.8398 0.9220 0.9318"}}, "run_times": ["one phase's search with PET-MAD, and its r²SCAN+rVV10 relaxations in our DFT code, 6 runs (96 atoms): 111 to 202 s each on 8 vCPUs (AMD EPYC, AMD EPYC 9755, Intel Xeon).", "one route's r²SCAN+rVV10 relaxations and elastic bands in our DFT code, with starts and steps from PET-MAD (96 atoms): 909 s on 8 vCPUs (AMD EPYC 9755).", "r²SCAN+rVV10 single points in our DFT code, with a search for lower electronic states and Bader charges (96 atoms): 937 s on 8 vCPUs (AMD EPYC 9755).", "the phases, bands and saddle relaxed again in r²SCAN, in our DFT code, with steps from PET-MAD (96 atoms): 889 s on 8 vCPUs (AMD EPYC 9755).", "r²SCAN single points in our DFT code, with a search for lower electronic states (96 atoms): 767 s on 8 vCPUs (AMD EPYC 9755).", "the phases, bands and saddle relaxed again in PBEsol, in our DFT code, with steps from PET-MAD (96 atoms): 483 s on 8 vCPUs (AMD EPYC 9755).", "PBEsol single points in our DFT code, with a search for lower electronic states (96 atoms): 621 s on 8 vCPUs (AMD EPYC 9755).", "the phases, bands and saddle relaxed again in LDA, in our DFT code, with steps from PET-MAD (96 atoms): 443 s on 8 vCPUs (AMD EPYC 9755).", "LDA single points in our DFT code, with a search for lower electronic states (96 atoms): 563 s on 8 vCPUs (AMD EPYC 9755).", "HSE06 single points in our DFT code, with a search for lower electronic states (96 atoms): 148 s on one H100."]}